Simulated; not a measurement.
{"formula": "InTaS2", "space_group": "P6_3/mmc", "property": "optical response and colour of a metal", "method": {"name": "r²SCAN+rVV10", "program": "dft", "known_error": "In our tests on 21 metals, its reflectance near 633 nm missed the measured one by 4 percentage points in the median, but by 19 to 28 in copper, TiN and AuAl₂, and in an earlier test by 38 in VN."}, "notes": ["The spectrum is that of independent particles, without local fields or spin–orbit coupling. The free electrons' damping isn't calculated, but taken as 0.1 eV. The transitions between bands are smeared by 0.1 eV, and their lifetimes, which would smooth peaks and dips, are left out.", "A reflectance is a flat surface's at normal incidence, and the colour is that of its mirror reflection in daylight. They and ε are means over polarisations. The film is free-standing and has that mean ε, and the sunlight is AM1.5G. The sphere is far smaller than the wavelength, and a value for a range is a mean over photon energy. The dip is the lowest clear local minimum from 390 to 750 nm, and its place is only rough.", "The lowest plasmon is taken as the first energy at which ε₁ rises through zero with an ε₂ under 2, or under 5 if that zero is sharp. The strongest peak of energy loss can lie far higher. Over 8 eV ε₁ often grazes zero, so the plasmon can be many eV wide, and another zero could have counted. Its energy hasn't been tested against measurement."], "structure": {"cell": {"a": 3.32, "c": 16.821}, "sites": [["In", "2a", 0, 0, 0], ["Ta", "2b", 0, 0, 0.25], ["S", "4f", "1/3", "2/3", 0.1572]], "relaxed_in": "r²SCAN+rVV10", "starting_structure": "a calculated one from the Materials Project"}, "values": {"unscreened_plasma_energy_of_free_electrons_eV": 3.18, "least_unscreened_plasma_energy_over_polarisations_eV": 2.59, "polarisation_of_plasmon_and_onset": "across c", "lowest_plasmon_eV": 20.11, "interband_onset_eV": null, "reflectance_percent": {"450 nm": 40, "550 nm": 34, "633 nm": 34, "650 nm": 36}, "permittivity_at_633_nm": {"ε1": 3.8, "ε2": 7.5}, "dip_in_reflectance": {"wavelength_nm": 600, "reflectance_percent": 32}, "interband_ε2": {"0.5 eV": 30, "0.75 eV": 22, "1 eV": 19, "1.25 eV": 16, "1.5 eV": 11, "2 eV": 7.2, "3 eV": 11, "5 eV": 13}, "colour_CIELAB": {"L*": 65, "a*": 0, "b*": -7, "C*": 7}, "sunlight_absorbed_by_an_opaque_piece_percent": 57, "daylight_through_a_10_nm_film_percent": 45, "width_of_hyperbolic_range_eV": 0.0, "absorption_of_a_small_sphere_in_water_um2_per_um3": {"400 to 700 nm": 14, "700 to 1350 nm": 7.7}, "mean_interband_ε2_from_800_to_2500_nm": 19}, "ground_state": {"method": "r²SCAN+rVV10", "program": "dft", "energy_above_hull_meV_per_atom": 41, "magnetic_order": "none"}, "notes_on_the_results": {"notes": ["The free electrons' plasma energy is 3.18 eV (3.4 across c and 2.6 along c). The plasmon is given for light polarised across c, where the crystal conducts best. That polarisation's ε₁ first rises through zero at 1.52 eV, but with an ε₂ of 15 that is too damped to count as a plasmon. The lowest zero that is sharp, or has little loss, is the plasmon at 20.11 eV.", "Up to 8 eV, the mean ε₂ of the transitions between bands has local peaks of 11 at 2.9 eV and 14 at 5.4 eV. For light polarised across c, the ε₂ of the transitions between bands is already over 1 at 0.3 eV, the lowest energy that is looked at, so no onset is given. A clear window, in which it stays under 1 just above the plasmon, is looked for only where the plasmon lies under 5 eV.", "At 633 nm, by axis, ε is 1.5 + 9.2i across c and 8.2 + 4.0i along c. Depending on the polarisation, it reflects 38% across c and 26% along c, a contrast of 12 points.", "Between 0.5 and 5 eV, a small sphere of it in water absorbs with its most prominent peak at 3.94 eV, where its cross-section for each volume is 32 μm² per μm³ and ε is 1.4 + 7.7i for the polarisation that absorbs most. The sphere's plasmon needs ε₁ near −3.5 and a small ε₂.", "From 0.75 eV to 1.51 eV, ε₁ is negative for one polarisation and positive for another, and that is the widest of several such stretches. But to count as hyperbolic it has to be larger in size than ε₂ in both, and no such range is 0.05 eV wide. Within that stretch it comes nearest at 1.36 eV, where ε is −3.8 + 18i across c and 5.4 + 4.6i along c.", "The remaining notes are on the crystal's structure and ground state.", "The crystal lies 41 meV per atom above another structure of this formula, one from the Materials Project in space group P-6m2."]}, "run_times": {"this_property": ["r²SCAN+rVV10 single point with independent-particle optics (8 atoms, 507 k-points, 57 empty bands): 17 min on 4 vCPUs (AMD EPYC)."]}}